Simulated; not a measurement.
{"series": "Molecular crystals with Ge bonded to C, Cl, and no metal", "what_changes": "the molecule", "about": "These values are gathered from the members' own records, and the series may have further members that aren't given here. A pair of members is compared in the methods that have both. The methods disagree on it if two put it in opposite orders, each by more than any stated margin, and it's otherwise too close to tell if one is within that margin. Signs are counted likewise. A percentage is null where the mean size is within the margin. Agreement between methods doesn't show that they're right.", "quantities": [{"quantity": "the static energy of sublimation, in kJ/mol", "methods_and_checks": ["Plane-wave PAW DFT in VASP 6.6.1, at 520 eV, without spin–orbit coupling. rev-vdW-DF2 relaxed the crystal, with its cell and in its starting symmetry unless a mode at Γ proved clearly unstable, and the free molecule. r²SCAN-D4, r²SCAN+rVV10 and, in all but the dearest crystals, PBE0-D4 are single points on those structures. The compound is taken to stay this crystal and to evaporate whole: melting, other crystal forms, the loss of a ligand and decomposition weren't calculated, so a value doesn't show that it can be sublimed. In a check against measurements, rev-vdW-DF2 met our marks for enthalpies and temperatures, but missed our mark for changes between like compounds. They're mostly halides, carbonyls, cyclopentadienyls and β-diketonates, with no amide or alkoxide. Some vibrations, single points and gases' shapes were redone after its first scores. On 69 measured crystals the enthalpy's mean error was 13% in rev-vdW-DF2, 13% in r²SCAN-D4, 19% in r²SCAN+rVV10 and 11% in PBE0-D4, with biases of +8%, +3%, +17% and +3%. Part of that is the measurements', as two of one compound differ by 13% on average, in the 39 that have several. In rev-vdW-DF2 the change between 92 like pairs was off by 14 kJ/mol (81% of its mean size), with the right sign in 40 of the 53 changes of 10 kJ/mol or more. On 29, the kelvins at which a measured pressure is reached were off by 8%, 12%, 8% and 12%, in that order of methods, and the pressures by a mean 1.0, 1.6, 1.0 and 1.7 powers of ten. For the 16 metal-organics, hypothetical packings included, log10 of the calculated pressure over the measured one averaged +1.2, +1.9, +0.1 and +2.4, and 9 M(acac)3's entropies of sublimation were 12 to 20% too high, which r²SCAN+rVV10's high enthalpies offset. Hypothetical packings were off by 24% in 25 enthalpies and 15% in 6 temperatures, in rev-vdW-DF2. The worst temperature, ZrBr4's, was off by -44%."], "members": [{"member": "C2H4Cl6Ge2 ([Cl][Ge]([Cl])([Cl])[CH2][CH2][Ge]([Cl])([Cl])[Cl]) in P2_1/c, hypothetical, packed as its analogue in COD 2006514", "note": "Free C2H4Cl6Ge2 has 1 mode under 15 cm⁻¹ in size. Unless it's only a group's turning, such a mode swings too far in the harmonic model, and each may overstate the pressure two to four times.", "rev-vdW-DF2": 91.6, "r²SCAN-D4": 82.1, "r²SCAN+rVV10": 93.5, "PBE0-D4": 92.6}, {"member": "C3H6Cl6Ge3 ([Cl][Ge]1([Cl])[CH2][Ge]([Cl])([Cl])[CH2][Ge]([Cl])([Cl])[CH2]1) in P-1, hypothetical, packed as its analogue in COD 4067686", "rev-vdW-DF2": 115.7, "r²SCAN-D4": 101.8, "r²SCAN+rVV10": 116.7, "PBE0-D4": 115.9}], "agreement": {"margin": 2.0, "all methods": {"on_each_member's_sign": {"agree": 2, "disagree": 0}, "on_each_pair's_order": {"agree": 1, "disagree": 0}}, "r²SCAN-D4 against rev-vdW-DF2": {"on_each_member's_sign": {"agree": 2, "disagree": 0}, "on_each_pair's_order": {"agree": 1, "disagree": 0}, "mean_difference": -11.7, "mean_absolute_difference_as_percent_of_the_mean_size": 11.3, "mean_absolute_difference_in_changes_between_members_as_percent_of_their_mean_size": 18.3}, "r²SCAN+rVV10 against rev-vdW-DF2": {"on_each_member's_sign": {"agree": 2, "disagree": 0}, "on_each_pair's_order": {"agree": 1, "disagree": 0}, "mean_difference": 1.45, "mean_absolute_difference_as_percent_of_the_mean_size": 1.4, "mean_absolute_difference_in_changes_between_members_as_percent_of_their_mean_size": 3.7}, "PBE0-D4 against rev-vdW-DF2": {"on_each_member's_sign": {"agree": 2, "disagree": 0}, "on_each_pair's_order": {"agree": 1, "disagree": 0}, "mean_difference": 0.6, "mean_absolute_difference_as_percent_of_the_mean_size": 0.6, "mean_absolute_difference_in_changes_between_members_as_percent_of_their_mean_size": 3.3}}}, {"quantity": "the temperature at which the crystal's vapour pressure is 133 Pa, in K", "methods_and_checks": ["Plane-wave PAW DFT in VASP 6.6.1, at 520 eV, without spin–orbit coupling. rev-vdW-DF2 relaxed the crystal, with its cell and in its starting symmetry unless a mode at Γ proved clearly unstable, and the free molecule. r²SCAN-D4, r²SCAN+rVV10 and, in all but the dearest crystals, PBE0-D4 are single points on those structures. The compound is taken to stay this crystal and to evaporate whole: melting, other crystal forms, the loss of a ligand and decomposition weren't calculated, so a value doesn't show that it can be sublimed. Every method shares rev-vdW-DF2's harmonic vibrations. The crystal has no thermal expansion or disorder, which overstates the entropy of sublimation and the pressure. The gas is ideal, with one conformer and any mirror image. Above its melting point the real pressure is the liquid's, which is lower. In a check against measurements, rev-vdW-DF2 met our marks for enthalpies and temperatures, but missed our mark for changes between like compounds. They're mostly halides, carbonyls, cyclopentadienyls and β-diketonates, with no amide or alkoxide. Some vibrations, single points and gases' shapes were redone after its first scores. On 69 measured crystals the enthalpy's mean error was 13% in rev-vdW-DF2, 13% in r²SCAN-D4, 19% in r²SCAN+rVV10 and 11% in PBE0-D4, with biases of +8%, +3%, +17% and +3%. Part of that is the measurements', as two of one compound differ by 13% on average, in the 39 that have several. In rev-vdW-DF2 the change between 92 like pairs was off by 14 kJ/mol (81% of its mean size), with the right sign in 40 of the 53 changes of 10 kJ/mol or more. On 29, the kelvins at which a measured pressure is reached were off by 8%, 12%, 8% and 12%, in that order of methods, and the pressures by a mean 1.0, 1.6, 1.0 and 1.7 powers of ten. For the 16 metal-organics, hypothetical packings included, log10 of the calculated pressure over the measured one averaged +1.2, +1.9, +0.1 and +2.4, and 9 M(acac)3's entropies of sublimation were 12 to 20% too high, which r²SCAN+rVV10's high enthalpies offset. Hypothetical packings were off by 24% in 25 enthalpies and 15% in 6 temperatures, in rev-vdW-DF2. The worst temperature, ZrBr4's, was off by -44%."], "members": [{"member": "C2H4Cl6Ge2 ([Cl][Ge]([Cl])([Cl])[CH2][CH2][Ge]([Cl])([Cl])[Cl]) in P2_1/c, hypothetical, packed as its analogue in COD 2006514", "note": "Free C2H4Cl6Ge2 has 1 mode under 15 cm⁻¹ in size. Unless it's only a group's turning, such a mode swings too far in the harmonic model, and each may overstate the pressure two to four times.", "rev-vdW-DF2": 332.0, "r²SCAN-D4": 296.0, "r²SCAN+rVV10": 339.0, "PBE0-D4": 336.0}, {"member": "C3H6Cl6Ge3 ([Cl][Ge]1([Cl])[CH2][Ge]([Cl])([Cl])[CH2][Ge]([Cl])([Cl])[CH2]1) in P-1, hypothetical, packed as its analogue in COD 4067686", "rev-vdW-DF2": 409.0, "r²SCAN-D4": 357.0, "r²SCAN+rVV10": 413.0, "PBE0-D4": 410.0}], "agreement": {"margin": 5.0, "all methods": {"on_each_member's_sign": {"agree": 2, "disagree": 0}, "on_each_pair's_order": {"agree": 1, "disagree": 0}}, "r²SCAN-D4 against rev-vdW-DF2": {"on_each_member's_sign": {"agree": 2, "disagree": 0}, "on_each_pair's_order": {"agree": 1, "disagree": 0}, "mean_difference": -44.0, "mean_absolute_difference_as_percent_of_the_mean_size": 11.9, "mean_absolute_difference_in_changes_between_members_as_percent_of_their_mean_size": 20.8}, "r²SCAN+rVV10 against rev-vdW-DF2": {"on_each_member's_sign": {"agree": 2, "disagree": 0}, "on_each_pair's_order": {"agree": 1, "disagree": 0}, "mean_difference": 5.5, "mean_absolute_difference_as_percent_of_the_mean_size": 1.5, "mean_absolute_difference_in_changes_between_members_as_percent_of_their_mean_size": 3.9}, "PBE0-D4 against rev-vdW-DF2": {"on_each_member's_sign": {"agree": 2, "disagree": 0}, "on_each_pair's_order": {"agree": 1, "disagree": 0}, "mean_difference": 2.5, "mean_absolute_difference_as_percent_of_the_mean_size": 0.7, "mean_absolute_difference_in_changes_between_members_as_percent_of_their_mean_size": 3.9}}}]}